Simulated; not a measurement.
{"formula": "Fe5Ga2Si", "space_group": "I4/mmm", "property": "Bader charges", "method": {"name": "r²SCAN, with Bader's analysis of the density", "program": "our DFT code", "known_error": "In our tests on over 100 crystals, our DFT code's and VASP's mean charges of an element differed by 0.01 e in the median, and by about 0.3 e at most, in perchlorates, where our DFT code's match a calculation with all the electrons."}, "notes": ["A Bader charge is not an oxidation state: in a salt it's usually smaller, and in an alloy it also counts how the atoms share the space.", "Our own script averages the atoms' charges, and gives any maximum of the density on a bond between two like atoms of a non-metal or metalloid to those atoms.", "Electrons between the atoms, as in an electride, count as an atom's unless the density has a maximum there.", "The remaining notes are on the crystal's structure and ground state.", "r²SCAN puts the magnetic metals Cr, Fe and Co too low in energy beside many of their compounds, so one that has been made can seem unstable, most of all where that element is among its competing phases.", "r²SCAN can give a metal moments that are too large, or that the real one lacks, and can choose the wrong order."], "caution": "The crystal's structure or ground state is in some doubt; see the notes after the results.", "values": {"mean_charges_e": {"Fe": 0.12, "Ga": -0.11, "Si": -0.36}, "mean_basin_volumes_Å3": {"Fe": 11.4, "Ga": 13.4, "Si": 14.0}}, "structure": {"cell": {"a": 3.634, "c": 14.821}, "sites": [["Fe", "2a", 0, 0, 0], ["Fe", "8g", 0, 0.5, 0.1213], ["Ga", "4e", 0, 0, 0.2464], ["Si", "2b", 0, 0, 0.5]], "relaxed_in": "r²SCAN", "starting_structure": "a calculated one from the Alexandria database"}, "ground_state": {"method": "r²SCAN", "program": "our DFT code", "energy_above_hull_meV_per_atom": 46, "magnetic_order": "antiferromagnetic"}, "notes_on_the_results": {"notes": ["The remaining notes are on the crystal's structure and ground state.", "The crystal's relaxation moved far from the starting structure."]}, "run_times": {"this_property": ["Our DFT code, r²SCAN single point with Bader charges (16 atoms, 484 k-points, spin-polarised): 54 s on 16 vCPUs (AMD EPYC)."]}}